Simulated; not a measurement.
{"formula": "NaGe", "space_group": "C2/c", "property": "spin–orbit splittings at the band edges", "method": {"name": "r²SCAN with spin–orbit coupling", "program": "dft", "known_error": "In our tests on 11 semiconductors with no atom heavier than tellurium, r²SCAN's split-off energies were typically 5% under the measured ones (in Carrier and Wei, arXiv:cond-mat/0403409), while its gaps are usually too narrow, and its spin splittings have had only one test against measurement (Sakano et al., arXiv:1205.3005)."}, "notes": ["The bands, and so the gap, were made self-consistent with spin–orbit coupling, with no atom moved.", "The crystal has an inversion, which with time reversal keeps every level twofold, so no band's spins are split.", "Coordinates of k are in the reciprocal axes of the conventional cell."], "structure": {"cell": {"a": 12.182, "b": 6.546, "c": 11.185, "beta": 117.87}, "sites": [["Na", "8f", 0.1335, 0.0869, 0.4486], ["Na", "8f", 0.1435, 0.3351, 0.1416], ["Ge", "8f", 0.0682, 0.1951, 0.6866], ["Ge", "8f", 0.1003, 0.4623, 0.8623]], "relaxed_in": "r²SCAN", "starting_structure": "a guess, made by putting other elements into another crystal's structure, and relaxing or resizing it with learned potentials"}, "values": {"r²SCAN_gap_without_the_coupling_eV": 1.07, "r²SCAN_gap_with_the_coupling_eV": 1.06, "valence_top_at": "near k = (0.29, 0.49, −0.25)", "conduction_bottom_at": "zone-boundary point k = (1, 0, 0)", "valence_spin_splitting_meV": 0, "valence_spin_splitting_coefficient_α_eV_Å": 0, "conduction_spin_splitting_meV": 0, "conduction_spin_splitting_coefficient_α_eV_Å": 0}, "ground_state": {"method": "r²SCAN", "program": "dft", "energy_above_hull_meV_per_atom": 0, "magnetic_order": "none"}, "notes_on_the_results": {"notes": ["Without the coupling, neither edge is a threefold level that lies clear of the other bands, so no split-off energy is given.", "The remaining notes are on the crystal's structure and ground state.", "At its size, the gap in r²SCAN is typically 20 to 40% too narrow, by our tests, and can be under half the real one."]}, "run_times": {"this_property": ["r²SCAN+SOC single point with band energies (16 atoms, 24 k-points, with a search for the band edges over many further k-points): 31 s on 16 vCPUs (Intel Xeon)."]}}